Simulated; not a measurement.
{"formula": "HgCd(SCN)4", "space_group": "I-4", "property": "effective masses", "method": {"name": "r²SCAN without spin–orbit coupling or phonons, as the bare bands' conductivity masses, averaged over each edge's carriers at 300 K", "program": "The DFT code and BoltzTraP2 26.3.1", "known_error": "We have no test on bands as narrow as its holes', whose masses depend strongly on the functional, and whose real carriers often hop as small polarons, while in our tests the electrons' masses of 12 semiconductors were 8% off HSE06's."}, "notes": ["A carrier's mass is the harmonic mean over directions.", "The distance to the next band is the least at one k-point, among the states within 0.1 eV of the edge.", "A density-of-states mass gives the effective density of states at 300 K, and can lie under the conductivity mass where a band isn't parabolic.", "Coordinates of k are in the reciprocal axes of the conventional cell.", "The remaining notes are on the crystal's structure and ground state.", "The gap in r²SCAN is typically 20 to 30% too narrow, by our tests."], "structure": {"cell": {"a": 11.626, "c": 4.241}, "sites": [["Hg", "2a", 0, 0, 0], ["Cd", "2c", 0, 0.5, 0.25], ["C", "8g", 0.0826, 0.2635, 0.8651], ["N", "8g", 0.0509, 0.3489, 0.98], ["S", "8g", 0.1292, 0.1457, 0.6967]], "relaxed_in": "r²SCAN", "starting_structure": "a calculated one from the Materials Project"}, "values": {"electron_mass_mₑ": 2.1, "electron_masses_by_direction_mₑ": {"in the ab plane": 1.9, "along c": 2.8}, "electron_density_of_states_mass_mₑ": 1.9, "effective_density_of_conduction_states_at_300_K_per_cm3": 6.7e+19, "conduction_bottom_at": "Γ", "distance_to_the_next_conduction_band_eV": 1.92, "hole_mass_mₑ": 13, "hole_masses_by_direction_mₑ": {"in the ab plane": 21, "along c": 7.3}, "hole_density_of_states_mass_mₑ": 17, "effective_density_of_valence_states_at_300_K_per_cm3": 1.8e+21, "valence_top_at": "near k = (0.06, 0.06, 0.3)", "distance_to_the_next_valence_band_eV": 0.02}, "ground_state": {"method": "r²SCAN", "program": "dft", "energy_above_hull_meV_per_atom": 306, "magnetic_order": "none"}, "run_times": {"this_property": ["r²SCAN single point with band energies, 2 runs (14 atoms, 48 k-points): 10 s (bands at 1 k-point) and 19 s (bands at 31 k-points) on 4 vCPUs (AMD EPYC).", "r²SCAN single point with band energies, 4 runs (14 atoms, 48 k-points): from 9 s (bands at 93 k-points) to 21 s (bands at 320 k-points) on 16 vCPUs (AMD EPYC), summing to 59 s.", "BoltzTraP2, band interpolation and Boltzmann transport (14 atoms, 6 bands, 274 irreducible k-points): 5 s on 4 vCPUs (AMD EPYC).", "Together these used 18 vCPU-minutes."]}}